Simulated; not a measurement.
{"formula": "Na4CoPoO6", "space_group": "P2/c", "property": "magnetic ground state among collinear orders", "method": {"name": "r²SCAN+U (U = 2.3 eV on Co)", "program": "dft", "known_error": "On oxides and halides with a U in our tests, it told rightly whether a magnet has a net moment or is an antiferromagnet in 158 of 184, missed measured ordered moments by 0.3 μB on average, and gave an order to 10 of 11 that really have none."}, "notes": ["The moments are spins alone, and a site's is that within a sphere whose radius is about 0.4 of its atom's shortest bond.", "A label such as O2 counts that element's sites, in the structure's order.", "The values with spin–orbit coupling rest on a further run, with no atom moved and the spins started along c. All the others leave it out.", "Nearly all the compounds of Po from which the hull is built are copies of like elements' compounds, so a missing competing phase is likelier than usual.", "In our tests on oxides, the gap in r²SCAN with a U missed measured ones by 0.5 eV on average, and was about as often too wide as too narrow."], "caution": "Some of these results are doubtful; see the notes after them.", "values": {"magnetic_order": "ferromagnetic", "kind_of_order_is_decided_in_this_method": false, "net_moment_μB_per_formula_unit": 3.0, "magnetisation_T": 0.24, "site_moments_μB": {"Co": 2.62, "O2": 0.07, "O3": 0.04}, "with_spin_orbit": {"sizes_of_spin_moments_μB": {"Co": 2.62}, "net_spin_moment_μB_per_formula_unit": 3.0}, "without_it_on_the_same_k_points": {"sizes_of_spin_moments_μB": {"Co": 2.62}, "net_spin_moment_μB_per_formula_unit": 3.0}, "list_of_orders": [{"order": "spins opposed in none of the Co–Co pairs at 3.21 Å, all at 5.71 Å, all at 5.73 Å and all at 8.54 Å", "energy_meV_per_magnetic_atom": -0.2}, {"order": "spins opposed in half of the Co–Co pairs at 3.21 Å, half at 5.71 Å, none at 5.73 Å and half at 8.54 Å", "energy_meV_per_magnetic_atom": -0.2}, {"order": "spins opposed in half of the Co–Co pairs at 3.21 Å, half at 5.71 Å, all at 5.73 Å and half at 8.54 Å", "energy_meV_per_magnetic_atom": -0.2}, {"order": "spins opposed in none of the Co–Co pairs at 3.21 Å, all at 5.71 Å, all at 5.73 Å and none at 8.54 Å", "energy_meV_per_magnetic_atom": -0.1}, {"order": "parallel spins", "energy_meV_per_magnetic_atom": 0}, {"order": "spins opposed in all of the Co–Co pairs at 3.21 Å, none at 5.71 Å, all at 5.73 Å and none at 8.54 Å", "energy_meV_per_magnetic_atom": 0.5}]}, "structure": {"cell": {"a": 5.725, "b": 9.699, "c": 5.539, "beta": 109.33}, "sites": [["Na", "2e", 0, 0.0718, 0.25], ["Na", "2e", 0, 0.4226, 0.25], ["Na", "2e", 0, 0.7583, 0.25], ["Na", "2f", 0.5, 0.5827, 0.25], ["Co", "2f", 0.5, 0.9163, 0.25], ["Po", "2f", 0.5, 0.2465, 0.25], ["O", "4g", 0.27, 0.391, 0.0299], ["O", "4g", 0.2935, 0.0847, 0.022], ["O", "4g", 0.2912, 0.2312, 0.4905]], "relaxed_in": "r²SCAN+U (U = 2.3 eV on Co)", "starting_structure": "a guess, made by putting other elements into another crystal's structure, with its cell estimated from like compounds, by learned potentials and a fit to DFT's volumes"}, "ground_state": {"method": "r²SCAN+U", "program": "dft", "energy_above_hull_meV_per_atom": 24}, "notes_on_the_results": {"notes": ["By their coarse meshes of k-points, the list's energies can be several meV off.", "The lowest orders that were compared lie within 1 meV per magnetic atom of each other, so in this method the crystal would order only below about 10 K, if at all, unless other pairs of spins couple more strongly.", "The magnetic order is undecided, since the lowest states are too close to rank with confidence. One of them has opposed spins and no net moment, and the values are for another.", "No state is clearly lower than this one, of those found from 11 collinear starts. The list's distances and energies, per Co, are from rougher runs with fewer k-points, on the structure relaxed from parallel spins. With the two compared states relaxed and with the full k-points, the lowest of them lies 0.1 meV per Co below this state, which is too little to count. In the rougher runs, an opposed order at +0.6 meV per Co has a gap in r²SCAN+U that is 0.09 eV narrower than parallel spins'. The list leaves out further states, from −0.1 up.", "The electrons with a U may settle in several states, and this is the lowest that a search found in this cell."]}}